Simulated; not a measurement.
{"subject": "Diffusion of one Bi adatom at a B step (with a triangular microfacet) of Hf(0001)", "series": ["Adatoms at a B step (with a triangular microfacet) of Hf(0001), in which the adatom changes", "Bi adatoms at a B step (with a triangular microfacet) of metals' close-packed faces, in which the substrate's metal changes"], "substrate": "The cell has Hf₁₀₈ and one adatom, in 9.48 × 22.45 Å at 90°, and is 26.1 Å high. It was cut from the hcp crystal (a = 3.160 Å in PBEsol, and r²SCAN+rVV10's c/a of 1.577), with close-packed rows along x, and its lowest 54 atoms are held. The slab is the vicinal (1 0 -1 8) face, whose straight steps have no kinks and lie only four or five rows apart. The clean slab was relaxed in each semilocal method, also from one random shake, which found nothing lower by over 0.02 eV. No other reconstruction was tried, whatever the real face does.", "method": {"PBEsol": "Plane-wave PAW in the DFT code, with a cutoff of 420 eV (the middle of a smooth one), 4 × 2 k-points shifted off Γ, Gaussian smearing of 0.15 eV extrapolated to zero, and a dipole correction. Sites and saddles were run without spin, unless a test of each found a lower magnetic state. Each site and saddle is converged to 0.03 eV/Å on DFT's own forces, and each saddle's DFT curvature along its path is negative or nearly zero, unless a doubt says otherwise. Forces had an SCF tolerance of 1e-6 eV an atom, which is looser than the default. Each energy had the default, and the program's search for lower electronic states. In a magnetic slab that search keeps the order of the slab's moments.", "r²SCAN+rVV10": "Converged in the same way at its own lattice constant (+0.8%), with a cutoff of 450 eV. Its points began at PBEsol's, and it had no search of its own for other sites or paths.", "RPBE": "Converged in the same way at its own lattice constant (+2.3%), with a cutoff of 420 eV. Its points began at PBEsol's, and it had no search of its own for other sites or paths.", "search": "The learned potential PET-MAD-S v1.6.0 and then PET-OMAD-S v1.0.0, corrected to this case's 48 PBEsol points, proposed the structures. From 23 unlike places it found 7 sites and traced 5 paths between sites, and 1 exchange with one surface atom, of which DFT followed the lowest if it came within about 0.6 eV of the hops. Every energy here is DFT's, but which sites a saddle joins, and the stability of each point in other directions, rest on that corrected potential.", "left_out": "The energies have no zero-point or thermal part, and no spin–orbit coupling. The cell is neutral, and the surface has no defects but those named."}, "known_errors": ["Against 5 measured barriers along steps, r²SCAN+rVV10's median error is 35% (0.27 eV), and against 10 measured Ehrlich–Schwoebel barriers it is 0.15 eV (120% of their mean size), with 0.68 eV the worst. PBEsol's are 39% and 136%, and RPBE's 30% and 98%. Always guessing the median measured value would err by 18% and 0.05 eV (44%), so both miss our marks. It was noticed afterwards that one measured descent probably counts from a trap at the step's brink. Counted so, r²SCAN+rVV10's median error falls to 0.10 eV (85%), which still misses. Real steps have kinks, at which descent can be easier. On flat faces, mostly of metals, r²SCAN+rVV10's barriers have a median error of 26% against 87 measurements, which misses our mark of 20%.", "Against 26 measured adsorption energies of metal atoms, nearly all on metals, r²SCAN+rVV10's median error is 26% (0.53 eV; always guessing the measured median gives 15%), and it binds too strongly in 21. That misses our mark of 10%.", "A harder search from other starts, begun on another potential, was made for 7 random cases of this sort (1 slower one had not ended, and may do worse). It changed none of 27 barriers by over 0.03 eV, and 1 more had a value in only one of the searches. Rearranged structures are only met by chance, and it met one over 0.1 eV below the usual search's lowest in none of those cases.", "In 4 random cases at steps, one more layer with a finer k-mesh and more vacuum changed barriers by a mean of 0.02 eV (4% of their mean size) and at most 0.05 eV, and adsorption energies by a mean of 0.01 eV (1% or less of their mean size) and at most 0.01 eV. It changed one case's Ehrlich–Schwoebel barriers by more, from +0.09 to -0.06 eV by a hop, and from -0.07 to -0.16 by exchange. Wider terraces weren't tried. "], "meanings": "An adsorption energy is from the clean slab and the free atom, and is negative where the atom binds. The terrace's hop runs along the step, between the first and second rows behind the edge's own. A barrier for descending counts from the lowest site at the brink, or from the terrace's if the brink has none. An Ehrlich–Schwoebel barrier is the descent's saddle less that of the terrace's hop. In an exchange the adatom takes the place of an atom of the edge, and pushes it out to the step's foot. Exchange on the terrace and along the foot isn't covered, though on some (100) faces it is the terrace's easier move.", "doubts": ["Some of these results are doubtful; see the notes after them."], "energies_eV": {"barrier for hopping on the terrace": {"PBEsol": 0.111, "r²SCAN+rVV10": 0.112, "RPBE": 0.138}, "barrier for hopping along the step's foot": {"PBEsol": 0.275, "r²SCAN+rVV10": 0.386, "RPBE": 0.25}, "barrier for descending by a hop": {"PBEsol": 0.695, "r²SCAN+rVV10": 0.664, "RPBE": 0.604}, "Ehrlich–Schwoebel barrier, by a hop": {"PBEsol": 0.663, "r²SCAN+rVV10": 0.63, "RPBE": 0.534}, "barrier for descending by exchange": {"PBEsol": 0.186, "r²SCAN+rVV10": 0.204, "RPBE": 0.247}, "Ehrlich–Schwoebel barrier, by exchange": {"PBEsol": 0.154, "r²SCAN+rVV10": 0.17, "RPBE": 0.177}, "energy at the step's foot, from the terrace": {"PBEsol": -0.607, "r²SCAN+rVV10": -0.627, "RPBE": -0.445}, "adsorption energy at the step's foot": {"PBEsol": -4.882, "r²SCAN+rVV10": -4.78, "RPBE": -4.003}}, "agreement_between_methods": ["The barrier for hopping along the step's foot spans 0.136 eV among these 3 methods, or 45% of their mean size.", "The adsorption energy at the step's foot spans 0.879 eV among these 3 methods, or 19% of their mean size.", "Of descent by a hop and descent by exchange, descent by exchange is lower in PBEsol, r²SCAN+rVV10 and RPBE.", "They agree on the sign of each energy that more than one of them gives."], "rates_per_second": {"about": "At 25, 100, 250 and 400 °C, for crossing one copy of that saddle from the site that its barrier counts from, by transition-state theory with no tunnelling or recrossing. Every method takes PBEsol's prefactors, which treat the adatom alone, on a held slab, as a quantum harmonic oscillator. The prefactors haven't been checked against measurements, and an error of 0.1 eV in a barrier changes a rate 49-fold at 25 °C and 5.6-fold at 400 °C.", "hopping on the terrace": {"prefactor": "1.0e12, 1.0e12, 1.0e12, 1.0e12 (from vibrations of 1.3, 1.3 and 3.1 THz at the site, and 1.7 and 2.9 THz across the saddle)", "note": "The barrier is under 3 kT from 250 °C in PBEsol and r²SCAN+rVV10, and from 400 °C in RPBE. The motion is then no longer by separate hops, and the rate is only a scale.", "PBEsol": "1.4e10, 3.3e10, 8.8e10, 1.5e11", "r²SCAN+rVV10": "1.3e10, 3.2e10, 8.6e10, 1.5e11", "RPBE": "4.8e9, 1.4e10, 4.9e10, 9.6e10", "fastest_over_slowest": "2.9, 2.3, 1.8, 1.6"}, "hopping along the step's foot": {"prefactor": "1.3e12, 1.3e12, 1.3e12, 1.3e12 (from vibrations of 1.6, 2.3 and 2.6 THz at the site, and 2.5 and 3.0 THz across the saddle)", "PBEsol": "2.9e7, 2.5e8, 2.9e9, 1.1e10", "r²SCAN+rVV10": "3.8e5, 7.9e6, 2.5e8, 1.7e9", "RPBE": "7.6e7, 5.4e8, 5.0e9, 1.7e10", "fastest_over_slowest": "2.0e2, 69, 20, 10"}, "descending by a hop": {"prefactor": "7.5e11, 7.5e11, 7.5e11, 7.5e11 (from vibrations of 1.2, 1.3 and 3.1 THz at the site, and 2.0 and 3.1 THz across the saddle)", "PBEsol": "1.3e0, 3.1e2, 1.5e5, 4.7e6", "r²SCAN+rVV10": "4.5e0, 8.0e2, 3.0e5, 8.0e6", "RPBE": "4.6e1, 5.2e3, 1.1e6, 2.2e7", "fastest_over_slowest": "35, 17, 7.5, 4.8"}, "descending by exchange": {"prefactor": "1.0e12, 1.0e12, 1.0e12, 1.0e12 (assumed to be that for hopping on the terrace, so these rates may be tenfold off or more)", "PBEsol": "7.4e8, 3.2e9, 1.7e10, 4.2e10", "r²SCAN+rVV10": "3.7e8, 1.8e9, 1.1e10, 3.1e10", "RPBE": "6.9e7, 4.8e8, 4.3e9, 1.5e10", "fastest_over_slowest": "11, 6.7, 3.9, 2.9"}}, "sites_and_saddles_in_PBEsol": {"terrace site": {"nearest_neighbours_A": "1 Hf at 2.97, 2 Hf at 2.99", "distance_beyond_the_edge's_row_A": -4.38, "height_over_the_edge's_row_A": 2.43, "most_displaced_atom_of_the_slab": "Hf, by 0.05 Å", "adatom's_Hirshfeld_moment_muB": 0.0, "change_in_the_work_function_eV": 0.04, "atoms_around_the_adatom_A": "Bi 0.00 0.00 0.00; Hf 0.00 2.29 -1.90; Hf 1.57 -0.52 -2.49; Hf -1.58 -0.52 -2.49; Hf 3.17 2.23 -1.88; Hf -3.17 2.23 -1.88"}, "saddle on the terrace": {"energy_over_the_terrace_site_eV": 0.111, "nearest_neighbours_A": "1 Hf at 2.92, 1 Hf at 2.93, 1 Hf at 3.19", "distance_beyond_the_edge's_row_A": -3.81, "height_over_the_edge's_row_A": 2.32, "most_displaced_atom_of_the_slab": "Hf, by 0.16 Å", "adatom's_Hirshfeld_moment_muB": 0.0, "change_in_the_work_function_eV": 0.05, "adatom's_rough_share_of_the_motion_along_the_path": 0.83, "atoms_around_the_adatom_A": "Bi 0.00 0.00 0.00; Hf -0.50 -1.20 -2.61; Hf 1.21 1.79 -1.97; Hf -2.00 1.62 -1.89; Hf 2.60 -1.07 -2.40; Hf -0.47 4.23 -1.39"}, "site at the brink": {"energy_over_the_terrace_site_eV": 0.079, "nearest_neighbours_A": "1 Hf at 2.94, 1 Hf at 3.00, 1 Hf at 3.01", "distance_beyond_the_edge's_row_A": -1.61, "height_over_the_edge's_row_A": 2.46, "most_displaced_atom_of_the_slab": "Hf, by 0.05 Å", "adatom's_Hirshfeld_moment_muB": 0.0, "change_in_the_work_function_eV": 0.08, "atoms_around_the_adatom_A": "Bi 0.00 0.00 0.00; Hf -0.02 2.15 -2.01; Hf 1.56 -0.43 -2.52; Hf -1.60 -0.43 -2.52; Hf 3.15 2.13 -2.03; Hf -3.19 2.13 -2.03"}, "saddle of the descent by a hop": {"energy_over_the_terrace_site_eV": 0.775, "nearest_neighbours_A": "2 Hf at 2.84", "distance_beyond_the_edge's_row_A": 1.21, "height_over_the_edge's_row_A": 1.98, "most_displaced_atom_of_the_slab": "Hf, by 0.08 Å", "adatom's_Hirshfeld_moment_muB": 0.0, "change_in_the_work_function_eV": 0.28, "adatom's_rough_share_of_the_motion_along_the_path": 0.95, "atoms_around_the_adatom_A": "Bi 0.00 0.00 0.00; Hf 1.63 -0.75 -2.20; Hf -1.63 -0.75 -2.20; Hf 0.00 -3.37 -2.67; Hf 0.00 0.66 -4.32; Hf 1.58 3.30 -3.64; Hf -1.59 3.30 -3.64"}, "saddle of the descent by exchange": {"energy_over_the_terrace_site_eV": 0.265, "nearest_neighbours_A": "1 Hf at 2.88, 1 Hf at 2.96, 1 Hf at 3.18, 1 Hf at 3.38", "distance_beyond_the_edge's_row_A": -1.03, "height_over_the_edge's_row_A": 2.08, "most_displaced_atom_of_the_slab": "Hf, by 0.81 Å", "adatom's_Hirshfeld_moment_muB": 0.0, "change_in_the_work_function_eV": 0.08, "adatom's_rough_share_of_the_motion_along_the_path": 0.32, "atoms_around_the_adatom_A": "Bi 0.00 0.00 0.00; Hf -0.50 2.27 -1.70; Hf 1.21 -1.28 -2.37; Hf -1.99 -1.11 -2.21; Hf 2.49 1.43 -1.78; Hf -3.54 1.52 -1.81"}, "site at the step's foot": {"energy_over_the_terrace_site_eV": -0.607, "nearest_neighbours_A": "3 Hf at 3.06, 1 Hf at 3.07, 1 Hf at 3.13", "distance_beyond_the_edge's_row_A": 2.66, "height_over_the_edge's_row_A": 0.17, "most_displaced_atom_of_the_slab": "Hf, by 0.09 Å", "adatom's_Hirshfeld_moment_muB": 0.0, "change_in_the_work_function_eV": 0.09, "atoms_around_the_adatom_A": "Bi 0.00 0.00 0.00; Hf 1.59 1.47 -2.17; Hf -1.59 1.47 -2.16; Hf 1.63 -2.49 -0.74; Hf -1.64 -2.49 -0.74; Hf 0.00 -1.21 -2.89"}, "saddle along the step's foot": {"energy_over_the_terrace_site_eV": -0.332, "nearest_neighbours_A": "1 Hf at 2.84, 1 Hf at 2.89, 2 Hf at 3.32", "distance_beyond_the_edge's_row_A": 2.69, "height_over_the_edge's_row_A": 0.08, "most_displaced_atom_of_the_slab": "Hf, by 0.29 Å", "adatom's_Hirshfeld_moment_muB": 0.0, "change_in_the_work_function_eV": 0.03, "adatom's_rough_share_of_the_motion_along_the_path": 0.89, "atoms_around_the_adatom_A": "Bi 0.00 0.00 0.00; Hf 0.00 1.68 -2.29; Hf 0.00 -2.84 -0.57; Hf 1.57 -1.24 -2.65; Hf -1.58 -1.24 -2.65; Hf 3.14 1.42 -2.08; Hf -3.15 1.42 -2.08; Hf 3.17 -2.66 -0.63; Hf -3.17 -2.66 -0.63"}}, "clean_surface": {"work_function_eV": {"PBEsol": 4.03, "r²SCAN+rVV10": 4.02, "RPBE": 3.82}, "largest_Hirshfeld_moment_of_an_atom_muB": {"PBEsol": 0.0, "r²SCAN+rVV10": 0.84, "RPBE": 0.0}}, "free_atom": {"moment_muB": {"PBEsol": 3.0, "r²SCAN+rVV10": 3.0, "RPBE": 3.0}}, "notes_on_the_results": {"doubts": ["For the site at the brink, saddle of the descent by a hop and site at the step's foot, the program warned in RPBE that it couldn't rule out a lower magnetic state.", "The clean slab is magnetic in r²SCAN+rVV10 (up to 0.84 μB on an atom), but not in PBEsol and RPBE. That magnetism may be an error of the functional, which its values then carry."]}, "run_times": ["r²SCAN+rVV10 relaxation of a bulk metal in the DFT code (2 atoms): 16 s on 8 vCPUs (AMD EPYC).", "r²SCAN+rVV10 relaxation of a clean slab (108 atoms): 656 s on one H100.", "PBEsol relaxation of a bulk metal in the DFT code (2 atoms): 10 s on 8 vCPUs (AMD EPYC).", "PBEsol relaxation of a clean slab, 2 runs (108 atoms): 37 to 56 s each on one H100.", "search for sites and paths on the learned potential PET-MAD-S v1.6.0 (109 atoms): 334 s on 8 vCPUs (Intel Xeon).", "PBEsol single points that steer the search in the DFT code, 7 runs (109 atoms): 23 to 37 s each on one H100.", "search for sites and paths on the learned potential PET-OMAD-S v1.0.0, corrected to the DFT points so far, 4 runs (109 atoms): 258 to 390 s each on 8 vCPUs (AMD EPYC, Intel Xeon).", "PBEsol points that settle a minimum, and its search for lower states, in the DFT code, 4 runs (109 atoms): 64 to 78 s each on one H100.", "PBEsol points that settle a saddle, and its search for lower states, in the DFT code, 4 runs (109 atoms): 77 to 95 s each on one H100.", "PBEsol single point of a clean slab, with the search for lower states, in the DFT code (108 atoms): 53 s on one H100.", "PBEsol states of a free atom in the DFT code (1 atoms): 13 s on 8 vCPUs (AMD EPYC).", "PBEsol single points for the adatom's vibrations in the DFT code, 6 runs (109 atoms): 42 to 49 s each on one H100.", "r²SCAN+rVV10 single point of a clean slab, with the search for lower states, in the DFT code (108 atoms): 179 s on one H100.", "r²SCAN+rVV10 states of a free atom in the DFT code (1 atoms): 44 s on 8 vCPUs (AMD EPYC).", "r²SCAN+rVV10 points that settle a minimum, and its search for lower states, in the DFT code, 3 runs (109 atoms): 239 to 271 s each on one H100.", "r²SCAN+rVV10 points that settle a saddle, and its search for lower states, in the DFT code, 4 runs (109 atoms): 278 to 537 s each on one H100.", "RPBE relaxation of a bulk metal in the DFT code (2 atoms): 22 s on 8 vCPUs (AMD EPYC).", "RPBE relaxation of a clean slab, 2 runs (108 atoms): 85 to 247 s each on one H100.", "RPBE single point of a clean slab, with the search for lower states, in the DFT code (108 atoms): 235 s on one H100.", "RPBE states of a free atom in the DFT code (1 atoms): 14 s on 8 vCPUs (AMD EPYC).", "RPBE points that settle a minimum, and its search for lower states, in the DFT code, 3 runs (109 atoms): 257 to 344 s each on one H100.", "RPBE points that settle a saddle, and its search for lower states, in the DFT code, 4 runs (109 atoms): 246 to 380 s each on one H100."]}